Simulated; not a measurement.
{"material": "amorphous Tm₂O₃ on monolayer MoS₂", "family": "amorphous insulators on monolayer channels", "design": {"channel": "MoS2", "host": "Tm", "guest": null, "share": 0.3, "nitrogen": 0}, "what": "one periodic stack of partly crystallised Tm₂O₃ and monolayer MoS₂, with two interfaces", "formula": "Mo12Tm44H8O70S24", "method": "A stack is periodic, with one perfect trigonal prismatic sheet of 12 formula units between the two faces of a film of the insulator. The film was melted and quenched alone by the learned potential PET-MAD, with every mass set to 25 u, and four hydrogens on each face, which extra anions balance (two H₂O in an oxide). Restraints kept it within 21 Å, the anions apart, and each hydrogen on an anion near its face. That potential, with D3's dispersion, laid the sheet on the film and set the stack's height. Then r²SCAN+rVV10 relaxed its atoms for up to about eight steps at Γ, and r²SCAN at one other k-point lined up the sheet and the film's middle by the potentials at their atoms. The insulator's edges are medians over 6 cells of the glass alone, which PET-MAD quenched and r²SCAN relaxed. They are from PBE0 with 1/ε∞ of exact exchange, in one snapshot of PET-MAD's zero-point and 300 K vibrations. The sheet is cut from the 2H crystal, as r²SCAN+rVV10 relaxes that. Its edges are the free sheet's in HSE06, each moved as spin–orbit coupling moves r²SCAN's. The code is our DFT code, but for the crystal, the spin–orbit shifts and the glass's ε∞, which are VASP's.", "check_against_measurements": {"summary": "This method failed its check, against 20 barriers for holes by photoemission on MoS₂ and WS₂ of one or more layers. A change of insulator was 1.31 eV off (root mean square), where 0.5 was allowed and predicting no change gives 1.28. The values were 1.0 eV off, and the worst, one each of TiO₂ and ZnO, 2.5 eV. Three changes of channel on silica were 0.95 eV off, against 0.57. Six conduction edges by internal photoemission were from 0.4 eV too low to 1.4 eV too high. These figures are from before hydrogen was tethered to the anions in the melt. The channel's gap, which the barrier for electrons subtracts, is unchecked, as are the density, the permittivity and the bonds.", "properties": {}}, "known_limit": "Where our DFT code holds a lanthanide's 4f shell in the core, it uses pslibrary's PAW files with an added f projector. That projector was set by agreement with VASP, so a repeat in VASP isn't wholly independent.", "caveats": ["The barriers rest on the dipoles of the film's faces, which the potential and the assumed amount of hydrogen set, and the standard errors leave that out. The potential feels no long-range field, and nothing keeps a film unpolarised. So a stack's barriers are for the film's middle, between faces whose own can differ by 2 eV. An insulator that is grown on a sheet may meet it quite differently, and its screening of the sheet's gap isn't included.", "A stack has a gap if r²SCAN gives it over 0.3 eV at its one k-point. The others are averaged in, and the mean is unsound if they are the majority.", "The learned potential treated Tm as Lu. DFT has Tm with its 4f shell in the core, so the edges leave out any 4f levels.", "By our own rule, a cell is partly crystallised if its cations' strongest Bragg peak is over half a perfect crystal's. Glassy ones have 0.15 to 0.4 of it, and some lie between.", "The hybrid's gaps of these glasses can miss those of real films by about 2 eV either way. Silica's is 9.9 eV against a measured 8.9 (Afanas'ev and Stesmans, 2000).", "The quick quench leaves defects in some films, such as molecules of water, or silicon with under four anions."], "this_stack": {"electron_barrier_ev": 3.024, "hole_barrier_ev": 0.543, "r2scan_gap_at_one_k_point_ev": 1.63}, "mean_of_all_stacks": {"electron_barrier_ev": 3.193, "hole_barrier_ev": 0.374, "percent_with_a_gap": 100.0}, "partly_crystallised": true, "strongest_bragg_peak_of_the_cations": 0.513, "closest_pair_across_without_hydrogen": {"atoms": "S–O", "angstrom": 2.86}, "hydrogens_on_no_anion": 0, "oxygens_with_two_or_more_hydrogens": 0, "quench_ps": 15.0, "structure_from_learned_potential": {"lattice_angstrom": [[11.0, 0.0, 0.0], [-5.5, 9.526, 0.0], [0.0, 0.0, 25.115]], "sites_fractional": [["Mo", 0.1481, 0.6465, 0.0753], ["S", 0.8179, 0.314, 0.0127], ["S", 0.813, 0.3129, 0.1366], ["Mo", 0.3152, 0.9785, 0.0732], ["S", 0.9826, 0.6458, 0.0124], ["S", 0.9806, 0.6471, 0.1365], ["Mo", 0.1467, 0.1453, 0.0742], ["S", 0.814, 0.813, 0.0124], ["S", 0.8164, 0.8133, 0.1362], ["Mo", 0.3147, 0.4806, 0.0751], ["S", 0.9804, 0.1466, 0.0132], ["S", 0.9807, 0.1445, 0.1371], ["Mo", 0.481, 0.8135, 0.0751], ["S", 0.1468, 0.4786, 0.0141], ["S", 0.1478, 0.4798, 0.1377], ["Mo", 0.4816, 0.3124, 0.0725], ["S", 0.147, 0.9792, 0.0117], ["S", 0.1457, 0.9759, 0.1345], ["Mo", 0.6481, 0.6462, 0.0746], ["S", 0.313, 0.3137, 0.0121], ["S", 0.3157, 0.3128, 0.1351], ["Mo", 0.814, 0.9794, 0.0748], ["S", 0.4811, 0.647, 0.0132], ["S", 0.4828, 0.6479, 0.137], ["Mo", 0.6504, 0.1469, 0.0731], ["S", 0.3148, 0.8111, 0.0125], ["S", 0.3146, 0.815, 0.1367], ["Mo", 0.8152, 0.4795, 0.0743], ["S", 0.4826, 0.1456, 0.0108], ["S", 0.4859, 0.1473, 0.1333], ["Mo", 0.9804, 0.8112, 0.0736], ["S", 0.6494, 0.4812, 0.0117], ["S", 0.6449, 0.4761, 0.135], ["Mo", 0.9807, 0.3125, 0.0758], ["S", 0.6477, 0.978, 0.0125], ["S", 0.6476, 0.9821, 0.1364], ["O", 0.4916, 0.5594, 0.55], ["Tm", 0.5153, 0.1685, 0.6495], ["O", 0.4889, 0.6861, 0.3387], ["Tm", 0.8995, 0.4182, 0.6271], ["O", 0.7592, 0.5934, 0.2418], ["Tm", 0.3926, 0.355, 0.5033], ["Tm", 0.4707, 0.9564, 0.4784], ["O", 0.0713, 0.1987, 0.2658], ["O", 0.3674, 0.8616, 0.2806], ["O", 0.1137, 0.0555, 0.6502], ["Tm", 0.6443, 0.4734, 0.5959], ["O", 0.3299, 0.9276, 0.4189], ["O", 0.6359, 0.4374, 0.501], ["O", 0.2393, 0.6092, 0.8941], ["O", 0.6876, 0.858, 0.2525], ["O", 0.68, 0.2803, 0.592], ["O", 0.2047, 0.5471, 0.5661], ["Tm", 0.3467, 0.3344, 0.7393], ["Tm", 0.0147, 0.6583, 0.73], ["O", 0.1898, 0.8481, 0.7604], ["Tm", 0.7354, 0.4046, 0.28], ["O", 0.6969, 0.1235, 0.4752], ["O", 0.0782, 0.6172, 0.658], ["Tm", 0.6604, 0.8195, 0.3921], ["O", 0.2705, 0.488, 0.7711], ["O", 0.7554, 0.7087, 0.5822], ["Tm", 0.055, 0.676, 0.5113], ["Tm", 0.7083, 0.6202, 0.7154], ["Tm", 0.7119, 0.1907, 0.3752], ["Tm", 0.7587, 0.0449, 0.7076], ["Tm", 0.3219, 0.2725, 0.2843], ["O", 0.2718, 0.1147, 0.496], ["Tm", 0.7284, 0.6749, 0.4962], ["Tm", 0.7983, 0.3328, 0.8039], ["Tm", 0.5845, 0.9706, 0.2751], ["Tm", 0.2252, 0.9348, 0.2707], ["O", 0.8839, 0.5295, 0.5588], ["O", 0.74, 0.6819, 0.3524], ["O", 0.8156, 0.3743, 0.8808], ["O", 0.4, 0.6981, 0.6473], ["O", 0.669, 0.8102, 0.7079], ["O", 0.433, 0.285, 0.5987], ["O", 0.7957, 0.8854, 0.4673], ["O", 0.7843, 0.4294, 0.3616], ["Tm", 0.342, 0.7896, 0.3625], ["Tm", 0.2261, 0.6217, 0.8162], ["Tm", 0.3956, 0.6652, 0.5103], ["Tm", 0.3624, 0.5103, 0.3916], ["O", 0.5759, 0.0538, 0.7025], ["O", 0.0002, 0.1649, 0.4645], ["O", 0.2994, 0.0937, 0.3246], ["O", 0.2831, 0.4692, 0.4694], ["Tm", 0.1179, 0.4003, 0.2923], ["O", 0.7624, 0.482, 0.6698], ["O", 0.94, 0.7976, 0.7031], ["O", 0.3427, 0.4823, 0.254], ["Tm", 0.0857, 0.3639, 0.5069], ["O", 0.9419, 0.7446, 0.4627], ["O", 0.5795, 0.8661, 0.5442], ["Tm", 0.3325, 0.4748, 0.6142], ["Tm", 0.7972, 0.0365, 0.5249], ["Tm", 0.0607, 0.3213, 0.7449], ["Tm", 0.9629, 0.8202, 0.3588], ["O", 0.1401, 0.1759, 0.7655], ["O", 0.0975, 0.0142, 0.4006], ["O", 0.2049, 0.294, 0.5614], ["O", 0.4096, 0.7925, 0.7807], ["Tm", 0.2576, 0.7603, 0.6097], ["Tm", 0.9456, 0.857, 0.6185], ["Tm", 0.2444, 0.0811, 0.5802], ["O", 0.3985, 0.3382, 0.4187], ["O", 0.925, 0.2588, 0.6741], ["O", 0.2226, 0.3273, 0.3472], ["Tm", 0.0265, 0.1848, 0.6185], ["O", 0.2912, 0.7901, 0.5222], ["Tm", 0.4544, 0.6667, 0.7305], ["O", 0.6762, 0.1904, 0.2874], ["O", 0.3603, 0.9895, 0.6152], ["O", 0.4599, 0.7804, 0.4374], ["O", 0.3252, 0.1284, 0.2265], ["O", 0.0953, 0.8379, 0.5715], ["O", 0.5418, 0.5523, 0.6547], ["Tm", 0.7616, 0.3327, 0.5111], ["O", 0.0224, 0.4918, 0.7767], ["O", 0.3719, 0.1484, 0.7213], ["O", 0.5421, 0.4142, 0.3091], ["O", 0.5747, 0.6094, 0.4364], ["O", 0.8047, 0.5443, 0.7785], ["Tm", 0.0029, 0.5207, 0.3799], ["Tm", 0.9109, 0.9882, 0.2614], ["O", 0.5626, 0.225, 0.4145], ["O", 0.0078, 0.872, 0.2745], ["Tm", 0.6047, 0.64, 0.2823], ["O", 0.8505, 0.1821, 0.7751], ["O", 0.5666, 0.1648, 0.8145], ["Tm", 0.6163, 0.7782, 0.6174], ["O", 0.5279, 0.5265, 0.7614], ["O", 0.9744, 0.4909, 0.2773], ["Tm", 0.6137, 0.4458, 0.396], ["O", 0.9118, 0.2604, 0.5609], ["O", 0.9812, 0.4725, 0.4655], ["O", 0.5969, 0.9697, 0.3584], ["O", 0.2074, 0.561, 0.3602], ["O", 0.9476, 0.3004, 0.3589], ["O", 0.807, 0.9873, 0.6271], ["O", 0.8681, 0.9739, 0.3445], ["O", 0.2117, 0.3455, 0.677], ["Tm", 0.3313, 0.1163, 0.407], ["Tm", 0.0279, 0.1631, 0.3805], ["Tm", 0.1381, 0.0043, 0.7287], ["O", 0.1021, 0.7385, 0.3495], ["Tm", 0.4245, 0.9905, 0.7642], ["O", 0.9902, 0.0198, 0.5574], ["Tm", 0.0338, 0.9783, 0.48], ["H", 0.0221, 0.5918, 0.2738], ["H", 0.3312, 0.1423, 0.1888], ["H", 0.8446, 0.6698, 0.2277], ["H", 0.34, 0.4988, 0.2165], ["H", 0.5591, 0.1705, 0.8524], ["H", 0.7939, 0.5741, 0.8133], ["H", 0.2594, 0.5932, 0.9294], ["H", 0.8459, 0.3866, 0.9169]]}, "structure_after_r2scan": {"lattice_angstrom": [[11.0, 0.0, 0.0], [-5.5, 9.526, 0.0], [0.0, 0.0, 25.115]], "sites_fractional": [["Mo", 0.0965, 0.6019, 0.0676], ["S", 0.7649, 0.2689, 0.0055], ["S", 0.762, 0.2685, 0.1303], ["Mo", 0.2632, 0.9352, 0.0674], ["S", 0.9299, 0.6012, 0.005], ["S", 0.9298, 0.6014, 0.1295], ["Mo", 0.0957, 0.1015, 0.0679], ["S", 0.7626, 0.7684, 0.0052], ["S", 0.7627, 0.7675, 0.1298], ["Mo", 0.2622, 0.4355, 0.0672], ["S", 0.9291, 0.1018, 0.0062], ["S", 0.9288, 0.0997, 0.1309], ["Mo", 0.4294, 0.7696, 0.0678], ["S", 0.0942, 0.4339, 0.0057], ["S", 0.0972, 0.436, 0.1305], ["Mo", 0.4299, 0.2684, 0.0666], ["S", 0.0959, 0.9352, 0.0054], ["S", 0.0947, 0.9327, 0.1294], ["Mo", 0.5966, 0.6015, 0.0674], ["S", 0.2615, 0.2681, 0.0051], ["S", 0.2642, 0.2708, 0.1288], ["Mo", 0.7625, 0.9343, 0.068], ["S", 0.4293, 0.6028, 0.0053], ["S", 0.4301, 0.6027, 0.1291], ["Mo", 0.5974, 0.1022, 0.0669], ["S", 0.2629, 0.7689, 0.0056], ["S", 0.2625, 0.7692, 0.1302], ["Mo", 0.7631, 0.435, 0.0675], ["S", 0.4299, 0.1011, 0.0046], ["S", 0.4324, 0.1024, 0.1284], ["Mo", 0.9287, 0.7674, 0.0672], ["S", 0.5974, 0.4355, 0.0048], ["S", 0.595, 0.4335, 0.1294], ["Mo", 0.9296, 0.2681, 0.0688], ["S", 0.5966, 0.9345, 0.0054], ["S", 0.596, 0.9364, 0.1302], ["O", 0.5151, 0.5723, 0.5521], ["Tm", 0.529, 0.175, 0.6521], ["O", 0.5047, 0.6993, 0.3405], ["Tm", 0.9199, 0.4312, 0.6282], ["O", 0.7596, 0.5967, 0.2338], ["Tm", 0.4161, 0.3733, 0.5022], ["Tm", 0.4837, 0.9712, 0.4817], ["O", 0.089, 0.2134, 0.26], ["O", 0.3846, 0.8704, 0.2805], ["O", 0.1346, 0.0696, 0.6532], ["Tm", 0.6672, 0.4911, 0.601], ["O", 0.3491, 0.9399, 0.4195], ["O", 0.6512, 0.4469, 0.5035], ["O", 0.2092, 0.6152, 0.8963], ["O", 0.7039, 0.871, 0.2508], ["O", 0.6997, 0.2995, 0.597], ["O", 0.2339, 0.56, 0.5699], ["Tm", 0.3604, 0.3411, 0.7404], ["Tm", 0.0124, 0.6616, 0.7257], ["O", 0.197, 0.847, 0.7646], ["Tm", 0.7545, 0.4214, 0.2802], ["O", 0.7148, 0.1366, 0.4768], ["O", 0.0976, 0.6423, 0.6541], ["Tm", 0.678, 0.8323, 0.3945], ["O", 0.2748, 0.5135, 0.7767], ["O", 0.7742, 0.7256, 0.5839], ["Tm", 0.0713, 0.6902, 0.5121], ["Tm", 0.7206, 0.6405, 0.7221], ["Tm", 0.7301, 0.2038, 0.3766], ["Tm", 0.775, 0.0573, 0.7141], ["Tm", 0.3315, 0.2773, 0.2824], ["O", 0.3004, 0.136, 0.4973], ["Tm", 0.7456, 0.6832, 0.4986], ["Tm", 0.8102, 0.3504, 0.8065], ["Tm", 0.6009, 0.9854, 0.2746], ["Tm", 0.2303, 0.9318, 0.2786], ["O", 0.9008, 0.5462, 0.5603], ["O", 0.7512, 0.6917, 0.3518], ["O", 0.8483, 0.4038, 0.8843], ["O", 0.4205, 0.7104, 0.653], ["O", 0.6811, 0.8234, 0.7163], ["O", 0.4526, 0.3041, 0.6095], ["O", 0.8164, 0.895, 0.4698], ["O", 0.8056, 0.4458, 0.3613], ["Tm", 0.3665, 0.8017, 0.3636], ["Tm", 0.2222, 0.6512, 0.8154], ["Tm", 0.421, 0.6796, 0.5112], ["Tm", 0.3755, 0.518, 0.3914], ["O", 0.5898, 0.0651, 0.7085], ["O", 0.019, 0.1784, 0.469], ["O", 0.3257, 0.109, 0.3243], ["O", 0.3018, 0.4821, 0.4705], ["Tm", 0.1285, 0.409, 0.2929], ["O", 0.8009, 0.5151, 0.6756], ["O", 0.9524, 0.817, 0.7056], ["O", 0.3635, 0.4947, 0.2538], ["Tm", 0.1074, 0.3774, 0.5114], ["O", 0.9548, 0.7443, 0.4568], ["O", 0.5967, 0.8801, 0.5493], ["Tm", 0.3577, 0.4837, 0.6172], ["Tm", 0.8157, 0.0493, 0.5261], ["Tm", 0.0765, 0.338, 0.7494], ["Tm", 0.9747, 0.8262, 0.3655], ["O", 0.1548, 0.1884, 0.7685], ["O", 0.1164, 0.0259, 0.4043], ["O", 0.2272, 0.3048, 0.5648], ["O", 0.4258, 0.8117, 0.7888], ["Tm", 0.2875, 0.7688, 0.6116], ["Tm", 0.9646, 0.8753, 0.6186], ["Tm", 0.2655, 0.107, 0.5819], ["O", 0.4161, 0.3512, 0.4178], ["O", 0.9392, 0.2725, 0.6784], ["O", 0.2346, 0.333, 0.3456], ["Tm", 0.043, 0.1991, 0.6235], ["O", 0.3058, 0.7974, 0.5235], ["Tm", 0.4628, 0.6812, 0.7375], ["O", 0.6967, 0.2072, 0.2871], ["O", 0.3747, 0.0009, 0.6141], ["O", 0.4834, 0.8003, 0.4393], ["O", 0.2933, 0.1113, 0.2231], ["O", 0.1025, 0.8722, 0.5579], ["O", 0.5687, 0.5715, 0.6583], ["Tm", 0.7789, 0.3464, 0.5127], ["O", 0.0236, 0.5029, 0.7749], ["O", 0.3825, 0.1522, 0.7251], ["O", 0.5564, 0.4253, 0.3086], ["O", 0.5897, 0.6207, 0.439], ["O", 0.8137, 0.5624, 0.7847], ["Tm", 0.021, 0.5338, 0.3838], ["Tm", 0.9248, 0.0016, 0.2664], ["O", 0.5851, 0.2434, 0.4159], ["O", 0.0147, 0.8796, 0.2786], ["Tm", 0.614, 0.6487, 0.2824], ["O", 0.865, 0.1996, 0.7806], ["O", 0.5785, 0.1814, 0.8211], ["Tm", 0.6371, 0.7934, 0.6223], ["O", 0.5322, 0.5359, 0.7652], ["O", 0.9916, 0.5065, 0.2735], ["Tm", 0.6327, 0.4615, 0.3955], ["O", 0.93, 0.2769, 0.5651], ["O", 0.9971, 0.4811, 0.4688], ["O", 0.6139, 0.9829, 0.3576], ["O", 0.2222, 0.5717, 0.36], ["O", 0.9662, 0.3149, 0.36], ["O", 0.8297, 0.9969, 0.6353], ["O", 0.8849, 0.9885, 0.349], ["O", 0.2286, 0.3625, 0.6813], ["Tm", 0.3513, 0.1303, 0.4079], ["Tm", 0.0461, 0.1755, 0.3864], ["Tm", 0.1474, 0.0109, 0.7324], ["O", 0.1187, 0.7521, 0.3464], ["Tm", 0.438, 0.0055, 0.7695], ["O", 0.003, 0.0423, 0.5602], ["Tm", 0.0551, 0.9845, 0.4859], ["H", 0.0472, 0.6064, 0.2807], ["H", 0.2337, 0.1033, 0.1938], ["H", 0.8512, 0.678, 0.2287], ["H", 0.3612, 0.5158, 0.2165], ["H", 0.5734, 0.1839, 0.8594], ["H", 0.8054, 0.5916, 0.8201], ["H", 0.2732, 0.6002, 0.9174], ["H", 0.9287, 0.4301, 0.9068]]}, "definitions": "The barrier for holes is the channel's valence edge less the insulator's, and that for electrons is the insulator's conduction edge less the channel's. By our own rule, the glass's valence edge passes over one filled level for every 20 anions, which in oxides usually puts it 0.2 to 0.7 eV under the highest, and with nitrogen can put it further. Its conduction edge passes over up to as many empty levels that are spread over fewer than ten atoms.", "run_times": ["r²SCAN and HSE06 on the channel in our DFT code, 2 runs (3 to 12 atoms): 8 to 30 s each on 16 vCPUs (AMD EPYC, Intel Xeon).", "melt, quench and vibrations of the glass with PET-MAD, 6 runs (100 atoms): 1,040 to 2,305 s each on 4 vCPUs (AMD EPYC, Intel Xeon).", "r²SCAN relaxation of the glass in our DFT code, 6 runs (100 atoms): 101 to 878 s each on 16 vCPUs (AMD EPYC, Intel Xeon).", "levels of the glass in our DFT code, once with HSE06 and twice with dielectric-dependent PBE0, 6 runs (100 atoms): 205 to 472 s each on 16 vCPUs (AMD EPYC, Intel Xeon).", "melt and quench of the film with PET-MAD, 16 runs (122 atoms): 722 to 2,474 s each on 4 vCPUs (AMD EPYC, Intel Xeon).", "relaxation of the sheet on the film with PET-MAD and D3, 16 runs (158 atoms): 366 to 921 s each on 4 vCPUs (AMD EPYC).", "r²SCAN+rVV10 relaxation of the stack in our DFT code, 16 runs (158 atoms): 73 to 253 s each on 16 vCPUs (AMD EPYC, Intel Xeon)."]}